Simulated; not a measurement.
{"series": "Films of Mo2CoB2 (space group Immm) with diffuse faces", "what_changes": "the face and the current's direction", "about": "These values are gathered from the members' own records, and the series may have further members that aren't given here. A pair of members is compared in the methods that have both. The methods disagree on it if two put it in opposite orders, each by more than any stated margin, and it's otherwise too close to tell if one is within that margin. Signs are counted likewise. A percentage is null where the mean size is within the margin. Agreement between methods doesn't show that they're right.", "quantities": [{"quantity": "the resistivity at 10 nm and 295 K, in µΩ cm", "methods_and_checks": ["Plane-wave PAW DFT, on perfect crystals, each at its functional's own 0 K lattice. Each film or square line is a flawless single crystal at 295 K, with the bulk's bands, and with walls that are assumed to scatter every electron diffusely. Grain boundaries, liners, surface states and confinement are left out, so the narrowest widths only show that model's limit. It's solved in the relaxation-time approximation, in which each state takes the transport time of the nearest patch of the Fermi surface in the bulk's full Boltzmann solution for scattering by phonons. A mean is over 192 evenly spread orientations, as for long grains in series. This model passed its lab check on elemental metals' films. With diffuse faces the main method differed from 16 measured rises in resistivity of thin single-crystal films, of 6 elemental metals and nearly all from one laboratory, by 39% on average (12 too low), where our limit for passing is 50%, and gave about half of the one magnet's. It differed from 12 less certain values by a factor of 1.5 on average. An earlier study of this model missed a stricter limit on more films. Lines are unchecked. No compound has a firm check. The indices count a conventional cell whose a, b and c are 3.15, 4.54 and 7.08 Å."], "members": [{"member": "(001), with the current along [100]", "r²SCAN": 24.3, "PBEsol": 23.2, "RPBE": 25.8, "r²SCAN with spin–orbit coupling": 25.3}, {"member": "(001), with the current at right angles to [100]", "r²SCAN": 18.7, "PBEsol": 18.0, "RPBE": 20.0, "r²SCAN with spin–orbit coupling": 19.3}, {"member": "(100), with the current along [010]", "r²SCAN": 19.6, "PBEsol": 18.9, "RPBE": 20.9, "r²SCAN with spin–orbit coupling": 20.1}, {"member": "(100), with the current at right angles to [010]", "r²SCAN": 33.5, "PBEsol": 31.1, "RPBE": 35.0, "r²SCAN with spin–orbit coupling": 33.7}, {"member": "(010), with the current along [100]", "r²SCAN": 26.2, "PBEsol": 24.9, "RPBE": 27.5, "r²SCAN with spin–orbit coupling": 27.2}, {"member": "(010), with the current at right angles to [100]", "r²SCAN": 35.0, "PBEsol": 32.4, "RPBE": 36.5, "r²SCAN with spin–orbit coupling": 35.3}, {"member": "(110), with the current along [1-11]", "r²SCAN": 29.2, "PBEsol": 27.3, "RPBE": 30.7, "r²SCAN with spin–orbit coupling": 29.6}, {"member": "(110), with the current at right angles to [1-11]", "r²SCAN": 26.1, "PBEsol": 24.7, "RPBE": 27.6, "r²SCAN with spin–orbit coupling": 26.6}, {"member": "(101), with the current along [11-1]", "r²SCAN": 29.1, "PBEsol": 27.3, "RPBE": 30.5, "r²SCAN with spin–orbit coupling": 29.5}, {"member": "(101), with the current at right angles to [11-1]", "r²SCAN": 22.8, "PBEsol": 21.7, "RPBE": 24.1, "r²SCAN with spin–orbit coupling": 23.3}, {"member": "(011), with the current along [100]", "r²SCAN": 25.8, "PBEsol": 24.6, "RPBE": 27.2, "r²SCAN with spin–orbit coupling": 26.8}, {"member": "(011), with the current at right angles to [100]", "r²SCAN": 29.9, "PBEsol": 28.0, "RPBE": 31.3, "r²SCAN with spin–orbit coupling": 30.2}, {"member": "(111), with the current along [1-10]", "r²SCAN": 21.4, "PBEsol": 20.5, "RPBE": 22.7, "r²SCAN with spin–orbit coupling": 22.0}, {"member": "(111), with the current at right angles to [1-10]", "r²SCAN": 32.6, "PBEsol": 30.4, "RPBE": 34.1, "r²SCAN with spin–orbit coupling": 32.9}], "agreement": {"margin": 0.3, "all methods": {"on_each_member's_sign": {"agree": 14, "disagree": 0}, "on_each_pair's_order": {"agree": 87, "disagree": 0, "too_close_to_tell": 4}}, "PBEsol against r²SCAN": {"on_each_member's_sign": {"agree": 14, "disagree": 0}, "on_each_pair's_order": {"agree": 87, "disagree": 0, "too_close_to_tell": 4}, "mean_difference": -1.51, "mean_absolute_difference_as_percent_of_the_mean_size": 5.7, "mean_absolute_difference_in_changes_between_members_as_percent_of_their_mean_size": 12.1}, "RPBE against r²SCAN": {"on_each_member's_sign": {"agree": 14, "disagree": 0}, "on_each_pair's_order": {"agree": 87, "disagree": 0, "too_close_to_tell": 4}, "mean_difference": 1.41, "mean_absolute_difference_as_percent_of_the_mean_size": 5.3, "mean_absolute_difference_in_changes_between_members_as_percent_of_their_mean_size": 1.7}, "r²SCAN with spin–orbit coupling against r²SCAN": {"on_each_member's_sign": {"agree": 14, "disagree": 0}, "on_each_pair's_order": {"agree": 88, "disagree": 0, "too_close_to_tell": 3}, "mean_difference": 0.543, "mean_absolute_difference_as_percent_of_the_mean_size": 2.0, "mean_absolute_difference_in_changes_between_members_as_percent_of_their_mean_size": 5.1}}}]}